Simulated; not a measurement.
{"formula": "Ni2PtNpO8", "space_group": "Cmmm", "property": "magnetic ground state among collinear orders", "method": {"name": "r²SCAN+U (U = 2.4 eV on Ni)", "program": "dft", "known_error": "On oxides and halides with a U in our tests, it told rightly whether a magnet has a net moment or is an antiferromagnet in 158 of 184, missed measured ordered moments by 0.3 μB on average, and gave an order to 10 of 11 that really have none."}, "notes": ["The moments are spins alone, and a site's is that within a sphere whose radius is about 0.4 of its atom's shortest bond.", "A label such as O1 counts that element's sites, in the structure's order.", "The values with spin–orbit coupling rest on a further run, with no atom moved and the spins started along c. All the others leave it out. A small change in an actinide's spin doesn't show that the coupling matters little.", "The polarisation is averaged over about 0.1 eV.", "A partly filled 5f shell has several states in r²SCAN, and a calculation can end in one that is up to 0.1 eV per atom above the lowest, with another gap and another ranking of the magnetic orders.", "The moments on neptunium are the spins alone, without the orbital moment, which opposes the spin and is usually as large or larger. The real moments on neptunium, and their order, may be quite different, or they may vanish."], "caution": "Some of these results are doubtful; see the notes after them.", "structure": {"cell": {"a": 6.404, "b": 6.703, "c": 6.248}, "sites": [["Ni", "4k", 0, 0, 0.2406], ["Pt", "2b", 0.5, 0, 0], ["Np", "2c", 0.5, 0, 0.5], ["O", "4g", 0.2003, 0, 0], ["O", "4h", 0.1918, 0, 0.5], ["O", "8n", 0, 0.3019, 0.2397]], "relaxed_in": "r²SCAN+U (U = 2.4 eV on Ni)", "starting_structure": "a calculated one from the Alexandria database"}, "values": {"magnetic_order": "ferromagnetic", "kind_of_order_is_decided_in_this_method": true, "net_moment_μB_per_formula_unit": 5.0, "magnetisation_T": 0.43, "site_moments_μB": {"Ni": 1.56, "Pt": 0.12, "Np": 1.07, "O1": 0.26, "O2": -0.06, "O3": -0.05}, "spin_polarisation_at_fermi_level_percent": 100, "whole_band_gap_of_the_insulating_spin_eV": 0.7, "with_spin_orbit": {"sizes_of_spin_moments_μB": {"Ni": 1.57, "Np": 0.96, "O": {"from": 0.04, "to": 0.26}}, "net_spin_moment_μB_per_formula_unit": 4.97}, "without_it_on_the_same_k_points": {"sizes_of_spin_moments_μB": {"Ni": 1.56, "Np": 1.06, "O": {"from": 0.05, "to": 0.26}}, "net_spin_moment_μB_per_formula_unit": 5.0}, "list_of_orders": [{"order": "parallel spins", "energy_meV_per_magnetic_atom": 0}, {"order": "Ni opposed to Np (spins opposed in none of the Ni–Ni pairs at 3.01 Å, none at 3.24 Å, all of the Ni–Np pairs at 3.59 Å and all at 3.72 Å)", "energy_meV_per_magnetic_atom": 12.4}, {"order": "spins opposed in none of the Ni–Ni pairs at 3.01 Å, none at 3.24 Å, none of the Ni–Np pairs at 3.59 Å and half at 3.72 Å", "energy_meV_per_magnetic_atom": 13.4}, {"order": "spins opposed in all of the Ni–Ni pairs at 3.01 Å, all at 3.24 Å, half of the Ni–Np pairs at 3.59 Å and half at 3.72 Å", "energy_meV_per_magnetic_atom": 63}]}, "ground_state": {"method": "r²SCAN+U", "program": "dft", "energy_above_hull_meV_per_atom": 37}, "notes_on_the_results": {"notes": ["By their coarse meshes of k-points, the list's energies can be several meV off.", "This is the lowest state found from 21 collinear starts. The list's distances and energies, per Ni or Np atom, are from rougher runs with fewer k-points, on the structure relaxed from parallel spins. With the two compared states relaxed and with the full k-points, the best other state lies 12.1 meV per Ni or Np atom higher. The list leaves out further states, from +15.2 up.", "The electrons with a U may settle in several states, and this is the lowest that a search found in this cell.", "It is a half-metal, with its gap in the minority spin. r²SCAN puts the filled 5f levels of neptunium too high and the empty ones too low, which can close a gap, and then makes its magnetic order and spin polarisation unreliable.", "The crystal comes out as a metal with its U, which suits insulators: a U favours moments, and an order of charges or orbitals that would open a gap can be missed.", "Spin–orbit coupling takes the ground state's density of states at the Fermi level from 0.23 to 0.42 per eV per atom."]}}